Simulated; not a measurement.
{"formula": "K2SrOsO6", "space_group": "I4/m", "property": "relaxed structure and formation energy", "method": {"name": "r²SCAN", "program": "dft", "known_error": "On oxides and halides in our tests, it missed measured formation enthalpies by 0.07 eV per atom and volumes by 1% on average. Its competing phases and elements may have used any of our builds. Put on one zero, their energies agreed within 0.13 meV per atom in nine of ten, but about one magnetic run in fifty ended in another state."}, "notes": ["A learned potential took the relaxation's first steps, and DFT finished it. No distortion of lower symmetry was looked for, except any that an order of spins or orbitals brings, so the crystal may be unstable against one.", "The values with spin–orbit coupling rest on a further run, with no atom moved. All the others leave it out.", "The hull is built from a list of measured and predicted phases of these elements, in the same method. Most of those were relaxed by a learned potential and then loosely by DFT, which in a few left the potential's cell as it was.", "In our tests the cohesive energies of 22 transition metals missed by 0.4 eV per atom on average, and a compound carries its elements' errors in proportion.", "A label such as O1 counts that element's sites, in the structure's order.", "The formation energy is relative to bcc K, fcc Sr (ferromagnetic in r²SCAN, unlike the real metal; the moments lower that metal by about 8 meV per Sr atom), hcp Os and O₂ molecules.", "Our list of phases has no other structure of this formula, so none was compared.", "The gap in r²SCAN is typically 20 to 30% too narrow, by our tests."], "values": {"formation_energy_eV_per_atom": -1.835, "energy_above_hull_meV_per_atom": 0, "cohesive_energy_eV_per_atom": 4.7, "band_gap_eV": 1.32, "gap_is_direct": true, "least_direct_gap_eV": 1.32, "density_g_per_cm3": 4.84, "volume_Å3_per_atom": 15.52, "magnetic_order": "none", "formation_energy_with_spin_orbit_eV_per_atom": -1.834, "band_gap_with_spin_orbit_eV": 1.27, "least_direct_gap_with_spin_orbit_eV": 1.27, "dimensions_of_bonding": 3, "is_polar": false, "nearest_neighbours_Å": {"Os–O": 1.85, "Sr–O": 2.44, "K–O": 2.85}, "neighbours": {"K": "12 O (4 at 2.85, 4 at 3.02 and 4 at 3.24 Å) [distorted KO₁₂ cuboctahedron]", "Sr": "6 O (4 at 2.44 and 2 at 2.45 Å) [SrO₆ octahedron]", "Os": "6 O at 1.85 Å [OsO₆ octahedron]", "O1": "1 Os at 1.85 Å, 1 Sr at 2.45 Å and 4 K at 3.02 Å", "O2": "1 Os at 1.85 Å, 1 Sr at 2.44 Å and 4 K (2 at 2.85 and 2 at 3.24 Å)"}, "shortest_distances_of_other_pairs_Å": {"K–Sr": 3.69, "K–Os": 3.69}, "lowest_mixture_of_other_formulas": [{"formula": "K2OsO5", "space_group": "P6_3/m", "share_of_atoms": 0.343, "formation_energy_eV_per_atom": -1.501, "structure_is_from": "the Materials Project"}, {"formula": "K4OsO6", "space_group": "R-3c", "share_of_atoms": 0.314, "formation_energy_eV_per_atom": -1.566, "structure_is_from": "Alexandria"}, {"formula": "Sr11Os4O24", "space_group": "I4_1/a", "share_of_atoms": 0.279, "formation_energy_eV_per_atom": -2.4, "structure_is_from": "the Materials Project"}, {"formula": "SrO2", "space_group": "C2/c", "share_of_atoms": 0.064, "formation_energy_eV_per_atom": -2.097, "structure_is_from": "OQMD"}], "energy_above_that_mixture_meV_per_atom": -25}, "structure": {"cell": {"a": 6.012, "c": 8.588}, "sites": [["K", "4d", 0, 0.5, 0.25], ["Sr", "2a", 0, 0, 0], ["Os", "2b", 0, 0, 0.5], ["O", "4e", 0, 0, 0.2848], ["O", "8h", 0.2527, 0.3183, 0]], "relaxed_in": "r²SCAN", "before_relaxation": {"source": "a guess, made by putting other elements into another crystal's structure, and relaxing or resizing it with learned potentials", "space_group": "I4/m", "cell": {"a": 6.018, "c": 8.607}, "sites": [["K", "4d", 0, 0.5, 0.25], ["Sr", "2a", 0, 0, 0], ["Os", "2b", 0, 0, 0.5], ["O", "4e", 0, 0, 0.2848], ["O", "8h", 0.2597, 0.3096, 0]]}}, "notes_on_the_results": {"notes": ["Through its 6 O, Sr shares corners with 6 Os. Through its 6 O, Os shares corners with 6 Sr. That count leaves out K.", "The SrO₂ in the mixture lies 9 meV per atom below a measured form, which is in space group I4/mmm (COD 1010114).", "The relaxed crystal is itself among the listed phases, one built by analogy with a form of Ba₂SrOsO₆.", "No moments survive from a start with parallel spins.", "The band gap is direct, at the zone-boundary point k = (0.5, 0.5, 0). The valence bands are as high at a point near k = (0.24, 0.24, 0), to within 0.01 eV. Here k is in the reciprocal axes of the conventional cell."]}, "run_times": {"relaxation_and_ground_state": ["The learned potential PET-MAD, first guess at the structure, which DFT may not use (10 atoms): 16 s on 4 vCPUs (AMD EPYC).", "r²SCAN single point, 3 runs (10 atoms): from 6 s (4×4×4 k-mesh) to 15 s (4×4×4 k-mesh, spin-polarised) on 4 vCPUs (Intel Xeon), summing to 34 s.", "r²SCAN relaxation (10 atoms, 4×4×4 k-mesh, 5 steps): 10 s on 4 vCPUs (Intel Xeon).", "r²SCAN single point with band energies, 3 runs (10 atoms, 4×4×4 k-mesh): from 9 s (bands at 26 k-points) to 21 s (bands at 76 k-points) on 4 vCPUs (Intel Xeon), summing to 39 s.", "r²SCAN+SOC single point with band energies (10 atoms, 4×4×4 k-mesh, bands at 9 k-points): 6 s on 16 vCPUs (AMD EPYC).", "Together these used 8.2 vCPU-minutes."]}}